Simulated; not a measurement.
{"formula": "Ba4SnS5", "space_group": "I4", "property": "Pockels effect", "method": {"name": "r²SCAN perturbation theory for χ⁽²⁾, the Raman tensors and the Born charges, and r²SCAN+rVV10 finite displacements for the vibrations at Γ, in a clamped cell at 0 K and at low optical frequency", "program": "The DFT code, with our own scripts for combining those by Veithen, Gonze and Ghosez's formula", "known_error": "In our tests of χ⁽²⁾, from which the electrons' part follows, on 17 crystals with gaps over 1.5 eV in r²SCAN, a main entry was typically 15% from the one measured with infrared light and at worst 3 times it, in NaNO₂, and small entries were far rougher."}, "notes": ["The electrons' response keeps r²SCAN's own gap, which is about 2.1 eV on its k-mesh, though a mesh can miss the band edges. The electrons' part of r doesn't rest on the vibrations, and is given for its own best directions.", "Where a cation has a lone pair, as Pb, Bi and Sn can, r²SCAN can greatly overstate the polar distortion, as it did in PbTiO₃ and Sn₂P₂S₆.", "The values leave out spin–orbit coupling.", "The remaining notes are on the crystal's structure and ground state.", "The gap in r²SCAN+rVV10 is typically 20 to 30% too narrow, by our tests."], "structure": {"cell": {"a": 9.921, "c": 6.36}, "sites": [["Ba", "8c", 0.1002, 0.2979, 0], ["Sn", "2a", 0, 0, 0.4881], ["S", "2a", 0, 0, 0.0888], ["S", "8c", 0.0968, 0.2942, 0.499]], "relaxed_in": "r²SCAN+rVV10", "starting_structure": "a calculated one from the Alexandria database"}, "values": {"largest_r_pm_per_V": null, "largest_n3r_pm_per_V": null, "largest_n3r_over_the_permittivity_along_the_field_pm_per_V": null, "largest_electrons_part_pm_per_V": 0.99, "refractive_indices_for_light_polarised": {"across c": 2.317, "along c": 2.266}}, "ground_state": {"method": "r²SCAN+rVV10", "program": "dft", "energy_above_hull_meV_per_atom": 41, "magnetic_order": "none"}, "notes_on_the_results": {"notes": ["No r is given. A polar vibration, at 6i cm⁻¹, is too near zero to tell whether the crystal would distort, since for such a vibration a real frequency under 20 cm⁻¹ can't be told from an imaginary one. That vibration's kinetic energy is 65% Sn, 23% S and 11% Ba."]}, "run_times": {"this_property": ["r²SCAN DFPT Raman tensors and χ⁽²⁾ with their ground state (10 atoms, 4×4×4 k-mesh, 6×6×6 k-mesh for the density and further k-points of its own for the field's response): 85 s on 16 vCPUs (AMD EPYC).", "r²SCAN+rVV10 finite-difference Γ-point phonons with their ground state (10 atoms, 45 k-points): 38 s on 16 vCPUs (AMD EPYC).", "r²SCAN DFPT permittivity and Born charges with their ground state (10 atoms, 45 k-points, 6×6×6 k-mesh for the density and further k-points of its own for the field's response): 43 s on 16 vCPUs (AMD EPYC).", "Together these used 44 vCPU-minutes."]}}